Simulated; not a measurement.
{"formula": "CaNi2RuO6", "space_group": "R3", "property": "Mössbauer parameters", "of": {"nucleus": "99Ru"}, "method": {"name": "r²SCAN", "program": "dft", "known_error": "In our tests its isomer shifts missed 11 measured ones by 0.06 mm/s on average, of a range of 1.9."}, "notes": ["The parameters are for atoms at rest. Velocities are for the γ ray of 89.4 keV. They are calculated without the U, on the structure and in the magnetic order that r²SCAN+U gave. The coupling is eQVzz, for the excited level's tabulated quadrupole moment Q of +231 mb (Stone, IAEA, INDC(NDS)-0833, 2021).", "The hyperfine field rests on the calculated magnetic order, leaves out its orbital and dipolar parts, which can be as large, and isn't given as a value. In our tests on two oxides, with parallel spins, it was 0.9 and 2.9 times the measured one.", "The isomer shift is against Ru metal, from the density at the nucleus by a straight line that is fitted to the measured shifts of 11 sites. Four of those are complex ions, which we calculated in salts of our own choice. We haven't compared this nucleus's calculated couplings with measured ones.", "The gradients are those of the magnetic state, whose order, uneven filling of the orbitals or slight distortion can give a site a gradient or an asymmetry that the structure's symmetry forbids.", "The gradient at Ru depends on how its open d shell is filled, which spin–orbit coupling, left out here, can change. In our tests on four salts of Fe with nearly degenerate d orbitals, the splittings were mostly 1.6 to 3 times too large.", "The remaining notes are on the crystal's structure and ground state.", "r²SCAN+U can choose the wrong magnetic order, or give one to a crystal that really has none."], "caution": "The crystal's structure or ground state is in some doubt; see the notes after the results.", "values": {"sites": {"Ru": {"isomer_shift_mm_per_s": 0.04, "quadrupole_coupling_mm_per_s": -0.25, "Vzz_1e21_V_per_m2": -3.28, "asymmetry": 0.8, "Vzz_axis": "at 32° to its shortest bond (to O)", "contact_hyperfine_field_T": null}}}, "structure": {"cell": {"a": 5.164, "c": 14.145}, "sites": [["Ca", "3a", 0, 0, 0], ["Ni", "3a", 0, 0, 0.2073], ["Ni", "3a", 0, 0, 0.7217], ["Ru", "3a", 0, 0, 0.5218], ["O", "9b", 0.0046, 0.3258, 0.124], ["O", "9b", 0.0808, 0.7261, 0.2784]], "relaxed_in": "r²SCAN+U (U = 2.4 eV on Ni)", "starting_structure": "a calculated one from the Alexandria database"}, "ground_state": {"method": "r²SCAN+U", "program": "dft", "energy_above_hull_meV_per_atom": 77, "magnetic_order": "antiferromagnetic", "kind_of_order_is_decided_in_this_method": false}, "notes_on_the_results": {"notes": ["At Ru the calculation gives a contact hyperfine field of size 46.3 T.", "By Löwdin's projections, Ru's d orbitals hold 5.97 electrons, and dxy + dx²−y² − (dxz + dyz)/2 − dz² is −0.05, with z along the axis of Vzz. These counts move charge from anions to cations, so they compare only between sites with like neighbours, and to about 0.03 electron. A positive imbalance makes Vzz more positive, but uneven p orbitals, which aren't counted, often outweigh it.", "The remaining notes are on the crystal's structure and ground state.", "The magnetic order is in doubt, since the runs that ranked the orders may have filled the orbitals differently.", "In its magnetic order, a distortion strains the crystal by up to 1.7% and shifts atoms by up to 0.08 Å, which is averaged out in the structure that is given.", "The electrons with a U may settle in several states, and this is the lowest that a search found in this cell.", "The crystal has moments on Ru, which has no U, and in our tests on such compounds the gap in r²SCAN+U was typically a third of HSE06's.", "The ground state leaves out spin–orbit coupling, which is strong on Ru, and can change or remove the moments, and with them the order and any gap."]}, "run_times": {"this_property": ["r²SCAN single point, 3 runs (20 atoms, spin-polarised): from 35 s (48 k-points) to 2.1 min (196 k-points) on 16 vCPUs (AMD EPYC), summing to 4.7 min.", "r²SCAN single point with electric field gradients (20 atoms, 196 k-points, spin-polarised): 1.7 min on 16 vCPUs (AMD EPYC).", "Together these used 1.7 vCPU-hours."]}}